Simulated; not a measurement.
{"formula": "Ca2Ru2Rh3B4", "space_group": "Fmmm", "property": "Mössbauer parameters", "of": {"nucleus": "99Ru"}, "method": {"name": "r²SCAN", "program": "dft", "known_error": "In our tests its isomer shifts missed 11 measured ones by 0.06 mm/s on average, of a range of 1.9."}, "notes": ["The parameters are for atoms at rest. Velocities are for the γ ray of 89.4 keV. The coupling is eQVzz, for the excited level's tabulated quadrupole moment Q of +231 mb (Stone, IAEA, INDC(NDS)-0833, 2021).", "The isomer shift is against Ru metal, from the density at the nucleus by a straight line that is fitted to the measured shifts of 11 sites. Four of those are complex ions, which we calculated in salts of our own choice. We haven't compared this nucleus's calculated couplings with measured ones."], "structure": {"cell": {"a": 5.534, "b": 9.697, "c": 11.257}, "sites": [["Ca", "8i", 0, 0, 0.3572], ["Ru", "8f", 0.25, 0.25, 0.25], ["Rh", "4a", 0, 0, 0], ["Rh", "8e", 0.25, 0.25, 0], ["B", "16m", 0, 0.1667, 0.1324]], "relaxed_in": "r²SCAN", "starting_structure": "a calculated one, made by putting other elements into a structure from the Materials Project or the Crystallography Open Database and relaxing it with the learned potential PET-OMat"}, "values": {"sites": {"Ru": {"isomer_shift_mm_per_s": -0.03, "quadrupole_coupling_mm_per_s": 1.02, "Vzz_1e21_V_per_m2": 13.2, "asymmetry": 0.44, "Vzz_axis": "along b"}}}, "ground_state": {"method": "r²SCAN", "program": "dft", "energy_above_hull_meV_per_atom": 9, "magnetic_order": "none"}, "notes_on_the_results": {"notes": ["By Löwdin's projections, Ru's d orbitals hold 7.32 electrons, and dxy + dx²−y² − (dxz + dyz)/2 − dz² is −0.33, with z along the axis of Vzz. These counts move charge from anions to cations, so they compare only between sites with like neighbours, and to about 0.03 electron. A positive imbalance makes Vzz more positive, but uneven p orbitals, which aren't counted, often outweigh it."]}, "run_times": {"this_property": ["r²SCAN single point with electric field gradients, 2 runs (11 atoms): 10 s (675 k-points) and 13 s (1,372 k-points) on 16 vCPUs (AMD EPYC).", "r²SCAN single point (11 atoms, 675 k-points): 13 s on 16 vCPUs (AMD EPYC).", "Together these used 9.6 vCPU-minutes."]}}